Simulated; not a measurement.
{"formula": "Ti3O5", "space_group": "C2/c", "property": "band gap and magnetic moments under pressure", "method": {"name": "r²SCAN+U (U = 1.4 eV on Ti), from cells of slightly less and more volume with the shape and atoms relaxed, at 0 K", "program": "dft", "known_error": "In our tests of r²SCAN on nine mostly stiff crystals without moments, the gap's dE/d ln V was on average 1.0 eV from the measured one and its dE/dP 7 meV per GPa, though a soft crystal's error per GPa can be many times that, and those tests say nothing of a magnet's slopes."}, "notes": ["The remaining notes are on the crystal's structure and ground state.", "r²SCAN+U can choose the wrong magnetic order, or give one to a crystal that really has none.", "A U can give moments to a compound with one d electron that really has none, as it does the metal SrVO₃, and VO₂, whose ions really pair."], "caution": "The crystal's structure or ground state is in some doubt; see the notes after the results.", "values": {"gap_slope_with_pressure_meV_per_GPa": -19.1, "gap_slope_with_log_volume_eV": 3.62, "least_direct_gap_slope_with_log_volume_eV": 3.62, "log_moment_slope_with_log_volume": 0.05, "hydrostatic_bulk_modulus_GPa": 190}, "structure": {"cell": {"a": 10.406, "b": 5.056, "c": 7.191, "beta": 112.79}, "sites": [["Ti", "4a", 0, 0, 0], ["Ti", "8f", 0.1324, 0.4899, 0.227], ["O", "4e", 0, 0.1877, 0.25], ["O", "8f", 0.0744, 0.3348, 0.942], ["O", "8f", 0.1849, 0.147, 0.6538]], "relaxed_in": "r²SCAN+U (U = 1.4 eV on Ti)", "starting_structure": "a measured one from the Crystallography Open Database"}, "ground_state": {"method": "r²SCAN+U", "program": "dft", "energy_above_hull_meV_per_atom": 5, "band_gap_eV": 0.1, "magnetic_order": "ferromagnetic", "kind_of_order_is_decided_in_this_method": false}, "notes_on_the_results": {"notes": ["With 1% less and more volume (steps of 0.01 in ln V), and the shape and atoms relaxed, in the same magnetic order, the pressure changes by +1.94 and −1.86 GPa, which is a bulk modulus of 190 GPa. Each 1% of volume changes a by 0.37%, b by 0.34% and c by 0.35%, and the angles too.", "The r²SCAN+U gap changes by −36 meV when squeezed and by +36 meV when stretched, so dE/d ln V is 3.62 eV and dE/dP is −19.1 meV per GPa.", "The gap stays direct, so the least direct gap has nearly the same slope.", "The integral of the spin density's size, which is 0.27 μB per atom, changes by −0.05% when squeezed and by +0.05% when stretched, so d ln m/d ln V is 0.05. The net moment doesn't change.", "The remaining notes are on the crystal's structure and ground state.", "The crystal lies 5 meV per atom above another structure of this formula, one from the Materials Project in space group C2/m.", "The magnetic order is undecided, since the lowest states are too close to rank with confidence."]}, "run_times": {"this_property": ["r²SCAN+U relaxation in a fixed cell, 7 runs (16 atoms, 480 k-points, spin-polarised): from 1.9 min (2 steps) to 6.8 min (5 steps) on 16 vCPUs, summing to 22 min.", "r²SCAN+U single point with band energies, 3 runs (16 atoms, 480 k-points, spin-polarised): from 42 s (bands at 220 k-points) to 57 s (bands at 389 k-points) on 16 vCPUs (AMD EPYC), summing to 2.4 min.", "Together these used 6.5 vCPU-hours."]}}